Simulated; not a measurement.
{"formula": "Ac2InCrS6", "space_group": "P2_1/c", "property": "electric field gradients and quadrupole couplings", "method": {"name": "r²SCAN", "program": "dft", "known_error": "In our tests on 74 crystals, none a known magnet or with a U, 83 quadrupole couplings lay typically 10% from the measured ones, but small ones can be far off, and in four salts with nearly degenerate d orbitals Fe's Mössbauer splittings were mostly 1.6 to 3 times too large."}, "notes": ["The gradients are for atoms at rest. Vzz is the tensor's principal value of largest size. A coupling is the size of eQVzz/h, for the isotope's tabulated quadrupole moment Q (Stone, IAEA, INDC(NDS)-0833, 2021). A site's number counts its element's sites in the structure's order.", "Spin–orbit coupling is left out, which can move the gradients at and beside In. In our tests it moved some heavy elements' by next to nothing, and Bi's in Bi₂Se₃ by over half.", "We haven't compared a gradient at Ac with measurement, so the known error doesn't cover it.", "The gradients are those of the magnetic state, whose order, uneven filling of the orbitals or slight distortion can give a site a gradient or an asymmetry that the structure's symmetry forbids. Where it makes a site's atoms differ, the largest is given. An NQR line leaves out the hyperfine field of that order, which would split it.", "The remaining notes are on the crystal's structure and ground state.", "r²SCAN can choose the wrong magnetic order, or give one to a crystal that really has none."], "caution": "The crystal's structure or ground state is in some doubt; see the notes after the results.", "structure": {"cell": {"a": 6.68, "b": 7.186, "c": 11.714, "beta": 124.63}, "sites": [["In", "2a", 0, 0, 0], ["Cr", "2d", 0.5, 0, 0.5], ["Ac", "4e", 0.279, 0.089, 0.7501], ["S", "4e", 0.1619, 0.0131, 0.2586], ["S", "4e", 0.2447, 0.684, 0.0453], ["S", "4e", 0.3689, 0.2025, 0.0481]], "relaxed_in": "r²SCAN", "starting_structure": "a calculated one from the Alexandria database"}, "values": {"sites": {"In": {"Vzz_1e21_V_per_m2": 4.29, "asymmetry": 0.63, "Vzz_axis": "at 87° to its shortest bond (to S)", "isotope": "115In", "quadrupole_coupling_size_MHz": 80.1, "highest_NQR_line_MHz": 12.9}, "Cr": {"Vzz_1e21_V_per_m2": 2.24, "asymmetry": 0.16, "isotope": "53Cr", "quadrupole_coupling_size_MHz": 8.13, "highest_NQR_line_MHz": 4.08}, "Ac": {"Vzz_1e21_V_per_m2": -12.9, "asymmetry": 0.43}, "S1": {"Vzz_1e21_V_per_m2": 8.64, "asymmetry": 0.47, "isotope": "33S", "quadrupole_coupling_size_MHz": 14.5, "highest_NQR_line_MHz": 7.52}, "S2": {"Vzz_1e21_V_per_m2": 7.71, "asymmetry": 0.09, "isotope": "33S", "quadrupole_coupling_size_MHz": 12.9, "highest_NQR_line_MHz": 6.48}, "S3": {"Vzz_1e21_V_per_m2": 8.56, "asymmetry": 0.05, "isotope": "33S", "quadrupole_coupling_size_MHz": 14.4, "highest_NQR_line_MHz": 7.18}}}, "ground_state": {"method": "r²SCAN", "program": "dft", "energy_above_hull_meV_per_atom": 14, "magnetic_order": "ferromagnetic"}, "notes_on_the_results": {"notes": ["By Löwdin's projections, In's p orbital along the axis of Vzz holds 0.51 electrons, and the two across it 0.53 each on average. These counts move charge from anions to cations, so they compare only between sites with like neighbours, and to about 0.03 electron. In our tests an imbalance of under 0.2 electron followed the gradient poorly.", "The remaining notes are on the crystal's structure and ground state.", "Without a U, the gap in r²SCAN of a compound with moments on an open d shell can be several times too narrow."]}, "run_times": {"this_property": ["r²SCAN single point with electric field gradients (20 atoms, 128 k-points, spin-polarised): 89 s on 16 vCPUs (Intel Xeon).", "r²SCAN single point (20 atoms, 128 k-points, spin-polarised): 64 s on 16 vCPUs (AMD EPYC).", "Together these used 41 vCPU-minutes."]}}